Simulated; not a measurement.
{"formula": "Sr2Pb", "space_group": "Pnma", "property": "spin–orbit splittings at the band edges", "method": {"name": "r²SCAN with spin–orbit coupling", "program": "dft", "known_error": "In our tests on 11 semiconductors with no atom heavier than tellurium, r²SCAN's split-off energies were typically 5% under the measured ones (in Carrier and Wei, arXiv:cond-mat/0403409), while its gaps are usually too narrow, and its spin splittings have had only one test against measurement (Sakano et al., arXiv:1205.3005)."}, "notes": ["The bands, and so the gap, were made self-consistent with spin–orbit coupling, with no atom moved.", "The crystal has an inversion, which with time reversal keeps every level twofold, so no band's spins are split.", "The remaining notes are on the crystal's structure and ground state.", "The ground state's two gaps alone don't show whether spin–orbit coupling has inverted the bands.", "Without spin–orbit coupling, the gap in r²SCAN of a compound of Pb, Bi or Po can be far wider than the real one, as it is in PbTe and Bi₂Te₃.", "With spin–orbit coupling a gap in r²SCAN is usually too narrow, unless the bands are inverted, so it needn't be nearer the real one than the gap without."], "caution": "Some of these results are doubtful; see the notes after them.", "structure": {"cell": {"a": 8.518, "b": 5.429, "c": 10.152}, "sites": [["Sr", "4c", 0.0198, 0.25, 0.1797], ["Sr", "4c", 0.1548, 0.25, 0.575], ["Pb", "4c", 0.2517, 0.25, 0.895]], "relaxed_in": "r²SCAN", "starting_structure": "a measured one from the Crystallography Open Database"}, "values": {"r²SCAN_gap_without_the_coupling_eV": 0.39, "r²SCAN_gap_with_the_coupling_eV": 0.26, "valence_top_at": "Γ", "conduction_bottom_at": "Γ", "valence_spin_splitting_meV": 0, "valence_spin_splitting_coefficient_α_eV_Å": 0, "conduction_spin_splitting_meV": 0, "conduction_spin_splitting_coefficient_α_eV_Å": 0}, "ground_state": {"method": "r²SCAN", "program": "dft", "energy_above_hull_meV_per_atom": 0, "magnetic_order": "none"}, "notes_on_the_results": {"notes": ["In so narrow a gap the coupling may have inverted the bands, which this calculation doesn't check.", "Without the coupling, neither edge is a threefold level that lies clear of the other bands, so no split-off energy is given."]}, "run_times": {"this_property": ["r²SCAN+SOC single point with band energies (12 atoms, 36 k-points, with a search for the band edges over many further k-points): 22 s on 16 vCPUs (AMD EPYC)."]}}